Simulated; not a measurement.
{"formula": "FeCo3Ga2", "space_group": "P-3m1", "property": "surface energy and work function", "of": {"face": "(0 0 0 1)", "terminations": ["half a plane of Co, with Ga at 0.82 Å, Co at 1.64 Å and Ga at 2.53 Å beneath it as cut", "half a plane of Co, with Ga at 0.89 Å beneath it as cut"]}, "method": {"name": "r²SCAN on a slab", "program": "dft", "known_error": "In our r²SCAN tests on four faces of Fe and Ni, work functions were 0.25 to 1.0 eV too low, and Fe's mean surface energy matched measurement; other magnets' are untested."}, "notes": ["The slab was started in the crystal's magnetic order, and no other was tried at the face.", "The surface stress is rough: in our test on one face of a metal, it went from 0.8 to 1.9 N/m with the mesh and the thickness.", "The moments are sizes, for each element's outermost atoms, however deep those lie. Each is within a sphere whose radius is about 0.4 of its atom's shortest bond, so a change in that bond at the face changes the value by that alone.", "The cut leaves half of one plane on each side, and a face that ends in a whole plane can have very different values.", "The cut breaks 39.3 Co–Ga (2.46 to 2.53 Å), 21.4 Co–Co (2.84 to 2.85 Å), 21.4 Ga–Ga (2.88 Å) and 3.6 Fe–Co (2.50 Å) bonds per nm², for the two new faces together.", "The slab's two sides differ, so its energy and stress are their means, and any pair of numbers is in the order of the terminations.", "The slab is bare and stoichiometric. A learned potential (PET-OMat) chose its cut and starting positions, from which r²SCAN relaxed it, with its middle held. A reconstruction may have been missed, and no other thickness was tried.", "The remaining notes are on the crystal's structure and ground state.", "r²SCAN puts the magnetic metals Cr, Fe and Co too low in energy beside many of their compounds, so one that has been made can seem unstable, most of all where that element is among its competing phases.", "r²SCAN can give a metal moments that are too large, or that the real one lacks, and can choose the wrong order."], "caution": "The crystal's structure or ground state is in some doubt; see the notes after the results.", "values": {"mean_surface_energy_J_per_m2": 1.85, "work_function_eV": [4.43, 4.4], "mean_tensile_surface_stress_averaged_over_directions_N_per_m": 2.4, "outer_atoms_move_out_from_slab_middle_A": [{"Co": -0.27}, {"Co": -0.29}], "moment_within_spheres_of_topmost_atoms_μB": [{"Co": 1.86, "Fe": 2.96}, {"Co": 1.94, "Fe": 2.96}], "their_moment_within_spheres_in_the_crystal_μB": [{"Co": 0.88, "Fe": 2.99}, {"Co": 0.88, "Fe": 2.99}]}, "structure": {"cell": {"a": 4.02, "c": 9.912}, "sites": [["Fe", "2d", "1/3", "2/3", 0.1647], ["Co", "2c", 0, 0, 0.2497], ["Co", "2d", "1/3", "2/3", 0.4172], ["Co", "2d", "1/3", "2/3", 0.9169], ["Ga", "1a", 0, 0, 0], ["Ga", "1b", 0, 0, 0.5], ["Ga", "2d", "1/3", "2/3", 0.6724]], "relaxed_in": "r²SCAN", "starting_structure": "a guess, made by putting other elements into another crystal's structure, and relaxing or resizing it with learned potentials", "slab": {"atoms": 48, "thickness_A": 19.8, "surface_cell": {"a": 4.02, "b": 6.96, "gamma": 90.0}}}, "ground_state": {"method": "r²SCAN", "program": "dft", "energy_above_hull_meV_per_atom": 8, "magnetic_order": "antiferromagnetic"}, "notes_on_the_results": {"notes": ["Another cut of this face gives 1.94 J/m², as the mean of its two sides.", "Another cut of this face gives 2.05 J/m².", "The remaining notes are on the crystal's structure and ground state.", "Learned potentials relaxed some other structures of this formula and put them higher, and DFT didn't calculate them, so one may still be lower."]}, "run_times": {"this_property": ["The learned potential PET-OMat, first guess at the structure, which DFT may not use (24 atoms): 10 s on 4 vCPUs (AMD EPYC).", "The learned potential PET-OMat, screening and relaxations of candidate slabs, 3 runs (at most 96 atoms): from 24 s (1 face) to 2.3 min (6 faces) on 16 vCPUs (AMD EPYC), summing to 3.8 min.", "r²SCAN relaxation in a fixed cell, 7 runs (spin-polarised, cell with vacuum): from 46 s (24 atoms, 81 k-points, 5 steps) to 18 min (96 atoms, 18 k-points, 7 steps) on 16 vCPUs (AMD EPYC), summing to 52 min.", "r²SCAN single point, 11 runs (spin-polarised): from 39 s (24 atoms, 784 k-points) to 23 min (96 atoms, 42 k-points, cell with vacuum) on 16 vCPUs (AMD EPYC), summing to 75 min.", "Together these used 35 vCPU-hours.", "These runs were for 7 cuts of its faces together."]}}